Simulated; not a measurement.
{"formula": "BiCuSCl2", "space_group": "Cmcm", "property": "phonon spectrum", "method": {"name": "harmonic phonons by finite displacements in r²SCAN", "program": "Our DFT code for the forces and phonopy 4.13 for the interpolation, with our own scripts for the force constants and sums", "known_error": "In our tests of r²SCAN, 11 of 136 crystals with a measured structure had an imaginary mode, and in 7 crystals whose lowest mode was at 20i to 73i cm⁻¹, VASP's lay within 9 cm⁻¹ of it."}, "notes": ["The force constants are from frozen waves at 6 distinct wavevectors, on a superlattice that is at least 8 Å across.", "The LO–TO splitting is from Born charges and ε∞ found by perturbation theory in our DFT code with r²SCAN.", "The zone's boundary is listed only where a wave doubles the cell.", "The dispersion's lines are in the reciprocal axes of the conventional cell, and run from Γ up to the wave that doubles the primitive cell. A point with * is interpolated, which is least sure for the lowest branches, and can make a real mode imaginary. At ζ = 0 the longitudinal modes have their shift for that direction. On a superlattice under 10 Å across, a low mode with * can be off by half or more, as one was in our test of HfVGe.", "A negative frequency is an imaginary one.", "Wavevectors q are in the reciprocal axes of the conventional cell. After ≡ comes the shortest equivalent one.", "The vibrations are calculated without spin–orbit coupling, which can shift them with such heavy atoms.", "The remaining notes are on the crystal's structure and ground state.", "r²SCAN binds monovalent Cu in halides too weakly against divalent Cu and the metal, by 0.3 to 0.5 eV for each Cu atom in our tests against measurement. So it makes the real CuCl, CuBr and CuI unstable, and halides with less Cu too stable.", "The ground state's two gaps alone don't show whether spin–orbit coupling has inverted the bands.", "r²SCAN puts Cu's and Ag's filled d levels too high, so such a compound's gap is typically 1 to 2 eV too narrow, and can close.", "With spin–orbit coupling a gap in r²SCAN is usually too narrow, unless the bands are inverted, so it needn't be nearer the real one than the gap without."], "caution": "Some of these results are doubtful; see the notes after them.", "structure": {"cell": {"a": 4.04, "b": 12.805, "c": 8.482}, "sites": [["Bi", "4c", 0, 0.2971, 0.25], ["Cu", "4a", 0, 0, 0], ["S", "4c", 0, 0.9365, 0.25], ["Cl", "8f", 0, 0.3527, 0.5623]], "relaxed_in": "r²SCAN", "starting_structure": "a measured one from the Crystallography Open Database"}, "values": {"has_imaginary_modes": true, "most_imaginary_frequency_cm-1": -44, "most_imaginary_at": "Γ", "highest_frequency_cm-1": 315, "optical_frequencies_at_gamma_cm-1": [-44, -36, -29, -17, 40, 62, 67, 75, 80, 102, 115, 123, 127, 128, 131, 132, 145, 169, 183, 228, 240, 240, 260, 285, 291, 305, 315], "frequencies_at_zone_boundary_cm-1": {"q = (0, 0, 1/2)": [-40, -40, -22, -22, 31, 31, 40, 40, 77, 77, 87, 87, 98, 98, 130, 130, 137, 137, 146, 146, 209, 209, 234, 234, 246, 246, 287, 287, 311, 311], "q = (1/2, 1/2, 0)": [-32, -30, -14, 29, 57, 60, 62, 62, 67, 81, 84, 89, 105, 114, 120, 129, 145, 148, 149, 160, 160, 166, 226, 243, 257, 265, 269, 272, 304, 314], "q = (1/2, 1/2, 1/2)": [-31, -31, 14, 14, 57, 57, 66, 66, 80, 80, 82, 82, 120, 120, 127, 127, 141, 141, 148, 148, 200, 200, 222, 222, 263, 263, 264, 264, 309, 309], "q = (1, 0, 0) ≡ (0, 1, 0)": [-31, -26, -13, 36, 38, 42, 50, 54, 62, 70, 71, 97, 98, 116, 127, 130, 134, 135, 148, 149, 168, 179, 227, 236, 242, 248, 294, 295, 304, 315], "q = (1, 0, 1/2) ≡ (0, 1, 1/2)": [-25, -25, -14, -14, 37, 37, 47, 47, 88, 88, 97, 97, 120, 120, 131, 131, 134, 134, 142, 142, 210, 210, 219, 219, 232, 232, 294, 294, 311, 311]}, "dispersion_cm-1": {"(ζ, 0, 0)": {"ζ = 0": [-36, -29, -20, -17, 0, 0, 0, 39, 62, 67, 80, 102, 115, 123, 127, 128, 131, 132, 145, 146, 169, 183, 228, 240, 260, 273, 285, 291, 305, 315], "ζ = 1/2*": [-26, -24, -24, 29, 56, 61, 61, 64, 68, 72, 88, 95, 108, 110, 110, 142, 142, 144, 149, 159, 159, 166, 226, 242, 258, 264, 267, 273, 304, 314], "ζ = 1": [-31, -26, -13, 36, 38, 42, 50, 54, 62, 70, 71, 97, 98, 116, 127, 130, 134, 135, 148, 149, 168, 179, 227, 236, 242, 248, 294, 295, 304, 315]}, "(0, ζ, 0)": {"ζ = 0": [-44, -36, -29, 0, 0, 0, 39, 62, 64, 67, 75, 80, 102, 115, 123, 128, 131, 132, 145, 154, 172, 183, 228, 240, 240, 260, 285, 296, 305, 315], "ζ = 1/2*": [-35, -28, -27, 24, 26, 34, 39, 61, 62, 70, 75, 84, 100, 114, 127, 129, 133, 133, 145, 153, 170, 181, 227, 238, 241, 254, 290, 296, 304, 315], "ζ = 1": [-31, -26, -13, 36, 38, 42, 50, 54, 62, 70, 71, 97, 98, 116, 127, 130, 134, 135, 148, 149, 168, 179, 227, 236, 242, 248, 294, 295, 304, 315]}, "(0, 0, ζ)": {"ζ = 0": [-44, -36, -26, -17, 0, 0, 0, 39, 67, 72, 75, 80, 102, 122, 123, 127, 128, 131, 145, 169, 183, 222, 228, 240, 240, 260, 285, 291, 305, 315], "ζ = 1/4*": [-42, -37, -25, -18, 18, 21, 38, 44, 60, 78, 80, 83, 97, 113, 129, 130, 131, 132, 143, 162, 191, 221, 230, 238, 240, 255, 285, 290, 307, 314], "ζ = 1/2": [-40, -40, -22, -22, 31, 31, 40, 40, 77, 77, 87, 87, 98, 98, 130, 130, 137, 137, 146, 146, 209, 209, 234, 234, 246, 246, 287, 287, 311, 311]}}, "density_of_states": {"bin_width_cm-1": 20, "percent_of_modes": [2, 3, 8, 10, 7, 7, 11, 7, 4, 3, 1, 6, 3, 7, 3, 7], "percent_imaginary": 10.2}, "mean_frequency_cm-1": null, "zero_point_energy_meV_per_atom": null, "vibrational_entropy_J_per_K_mol_atoms": null, "isochoric_heat_capacity_J_per_K_mol_atoms": null}, "ground_state": {"method": "r²SCAN", "program": "our DFT code", "energy_above_hull_meV_per_atom": 31, "magnetic_order": "none"}, "notes_on_the_results": {"notes": ["There are imaginary modes at 6 of the 6 wavevectors that were calculated. The lowest calculated mode is 44i cm⁻¹ at Γ. It has 75% of its kinetic energy on Cu and 21% on Cl, and moves the atoms mostly along a. Cu moves furthest. So the crystal would distort at 0 K, unless zero-point motion prevents it. Heat can make such a structure stable, which harmonic phonons can't show.", "The optical frequencies at Γ are without the shift of the longitudinal modes, which takes none above the highest.", "The sums over the modes don't count as values, since they need every mode to be real. With every imaginary mode, which is 10.2% of all, taken as a real one of the same size, the sums over the zone give a mean frequency of 140 cm⁻¹, a zero-point energy of 26.0 meV per atom, and at 298 K an entropy of 42.8 and a heat capacity of 23.7 J/(K·mol of atoms). The lowest gap in the spectrum runs from 296 to 303 cm⁻¹."]}, "run_times": {"this_property": ["Our DFT code, r²SCAN single point, 48 runs: from 14 s (10 atoms, 256 k-points) to 40 s (20 atoms, 128 k-points) on 16 vCPUs, summing to 21 min.", "Our DFT code, r²SCAN DFPT permittivity and Born charges with their ground state (10 atoms, 162 k-points, further k-points of its own for the field's response): 38 s on 16 vCPUs (Intel Xeon 6975P-C).", "phonopy, phonon spectrum and thermal properties from given force constants (10 atoms): 2 s on 4 vCPUs (AMD EPYC).", "phonopy, phonon density of states from given force constants (10 atoms): 2 s on 4 vCPUs (AMD EPYC).", "phonopy, phonon dispersion from given force constants (10 atoms): 2 s on 4 vCPUs (AMD EPYC).", "Together these used 5.9 vCPU-hours."]}}